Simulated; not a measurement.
{"formula": "Rb2Li2SiO4", "space_group": "P-1", "property": "dielectric response", "method": {"name": "r²SCAN perturbation theory, at 0 K", "program": "dft", "known_error": "In our tests against measurements, in r²SCAN, electronic permittivities of main-group and closed-shell compounds were typically 4% too high (65 crystals), and static ones under 20 were 4% off (85, mostly measured at room temperature)."}, "notes": ["The indices and the reflectance, at normal incidence, hold well below the gap and above the vibrations, and the polarisability is by Clausius and Mossotti's relation. A single permittivity is a mean over directions, and the single index and the reflectance follow from the mean electronic permittivity. The principal indices are listed lowest first, and the birefringence is their spread.", "Tensors have x along a and y in the plane of a and b, and a Born tensor is that of the atom at its site's listed position, with a row for each direction of the field. An element's sites are numbered in the structure's order.", "The listed frequencies are harmonic, at Γ and transverse, with each degenerate set given once. Stability away from Γ wasn't calculated.", "The remaining notes are on the crystal's structure and ground state.", "The gap in r²SCAN is typically 20 to 30% too narrow, by our tests."], "structure": {"cell": {"a": 5.458, "b": 5.634, "c": 8.672, "alpha": 83.65, "beta": 74.92, "gamma": 85.94}, "sites": [["Rb", "2i", 0.025, 0.1521, 0.2651], ["Rb", "2i", 0.2911, 0.7256, 0.0205], ["Li", "2i", 0.1971, 0.593, 0.4197], ["Li", "2i", 0.4287, 0.1857, 0.4387], ["Si", "2i", 0.3535, 0.3137, 0.72], ["O", "2i", 0.1398, 0.3581, 0.6128], ["O", "2i", 0.2298, 0.2057, 0.9023], ["O", "2i", 0.4196, 0.8663, 0.3807], ["O", "2i", 0.4994, 0.5598, 0.7191]], "relaxed_in": "r²SCAN", "starting_structure": "a calculated one from the Materials Project"}, "values": {"static_permittivity": 8.17, "electronic_permittivity": 2.62, "ionic_permittivity": 5.55, "refractive_index": 1.62, "principal_refractive_indices": [1.604, 1.624, 1.625], "birefringence": 0.021, "reflectance_below_the_gap": 0.056, "electronic_polarisability_Å3_per_formula_unit": 10.7, "static_permittivity_tensor": [[7.7, 0.16, -0.98], [0.16, 7.43, 0.44], [-0.98, 0.44, 9.37]], "electronic_permittivity_tensor": [[2.63, -0.01, 0.01], [-0.01, 2.6, 0.03], [0.01, 0.03, 2.62]], "born_charges_e": [{"site": "Rb1", "mean": 1.25, "tensor": [[1.26, 0, 0], [-0.01, 1.32, 0.01], [-0.01, 0.02, 1.18]]}, {"site": "Rb2", "mean": 1.2, "tensor": [[1.25, -0.07, 0], [-0.07, 1.17, 0.02], [0, 0, 1.19]]}, {"site": "Li1", "mean": 0.97, "tensor": [[1.14, -0.03, -0.03], [0, 0.83, -0.09], [-0.03, -0.11, 0.95]]}, {"site": "Li2", "mean": 0.96, "tensor": [[0.79, -0.01, 0], [0.01, 1.06, 0.02], [0.03, 0.08, 1.04]]}, {"site": "Si", "mean": 2.68, "tensor": [[2.68, 0.06, -0.04], [0.09, 2.53, -0.02], [0, 0, 2.82]]}, {"site": "O1", "mean": -1.78, "tensor": [[-2.14, 0.13, -0.37], [0.12, -1.45, 0.11], [-0.34, 0.08, -1.75]]}, {"site": "O2", "mean": -1.77, "tensor": [[-1.61, -0.08, 0.16], [-0.07, -1.54, 0.22], [0.15, 0.25, -2.17]]}, {"site": "O3", "mean": -1.75, "tensor": [[-1.72, 0.31, 0.22], [0.3, -1.89, -0.31], [0.18, -0.31, -1.65]]}, {"site": "O4", "mean": -1.76, "tensor": [[-1.66, -0.31, 0.06], [-0.37, -2.02, 0.04], [0.03, -0.01, -1.6]]}], "infrared_active_frequencies_cm-1": [66, 82, 94, 111, 117, 132, 192, 209, 231, 329, 372, 397, 422, 441, 459, 473, 494, 536, 567, 592, 803, 814, 877, 937], "permittivity_that_each_adds": [0.66, 0.95, 0.32, 0.8, 0.83, 0.48, 0.06, 0.04, 0.06, 0.18, 0.03, 0.04, 0.1, 0.05, 0.1, 0.05, 0.21, 0.1, 0.02, 0.09, 0.06, 0.12, 0.1, 0.09], "other_optical_frequencies_cm-1": [62, 64, 74, 83, 107, 128, 137, 157, 191, 204, 214, 261, 332, 353, 382, 388, 415, 452, 475, 516, 542, 599, 643, 808, 833, 875, 972], "highest_polar_longitudinal_frequency_cm-1": 996}, "ground_state": {"method": "r²SCAN", "program": "dft", "energy_above_hull_meV_per_atom": 0, "magnetic_order": "none"}, "notes_on_the_results": {"notes": ["Of the 5.55 that the ions add to the mean permittivity, 0.95 comes from the vibration at 82 cm⁻¹ (kinetic energy 67% Rb and 22% O), 0.83 from that at 117 cm⁻¹ (47% Rb, 35% O and 12% Si) and 0.80 from that at 111 cm⁻¹ (56% Rb, 30% O and 10% Si). The lowest vibration that adds 0.1 or more is at 66 cm⁻¹ (88% Rb), and adds 0.66. The polar vibrations' mean frequency, weighted by what each adds and taken over inverse squares, is 107 cm⁻¹.", "The lowest optical vibration's kinetic energy is 98% Rb, and the highest one's 52% O and 48% Si.", "The structure's symmetry forbids piezoelectricity."]}, "run_times": {"this_property": ["r²SCAN DFPT Γ-point phonons, permittivity and Born charges with their ground state (18 atoms, 36 k-points, further k-points of its own for the field's response): 1.7 min on 4 vCPUs (Intel Xeon 6975P-C)."]}}